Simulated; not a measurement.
{"formula": "Cu2WO4", "space_group": "P-1", "property": "point defect", "of": {"defect": "interstitial H"}, "method": {"name": "r²SCAN supercell at one k-point, searched from several starting structures in PBEsol, corrected for its size, and set against HSE06's band edges", "program": "VASP 6.6.1, with our DFT code for the band edges and the permittivity, and pydefect 0.10.1 for the correction", "known_error": "This sort of defect wasn't checked systematically, but donors' levels deeper than 0.1 eV were 0.4 eV from measured ones on average, and anion vacancies' 0.6 eV; formation energies were 0.5 eV off for Schottky and Frenkel pairs, nearly all in halides, and a like calculation of neutral oxygen vacancies was 0.8 eV off."}, "notes": ["Charges from +1 to −1 were calculated, in a supercell of 84 atoms whose images lie 10.1 Å apart. There, at one mean-value k-point, away from Γ, VASP relaxed twelve defect structures with PBEsol, and then, with r²SCAN, the best at each charge that the defect held. A relaxation stops, often at its first step in the second functional, once it is predicted to gain under 4 meV more in the first or 8 meV in the second, and that gain is counted. One that runs out of steps may have up to 50 meV left. The size correction (after Kumagai and Oba) uses a static permittivity of 10.8 to 12.5 by axis.", "The remaining notes are on the crystal's structure and ground state.", "r²SCAN binds monovalent Cu in oxides too weakly against divalent Cu and the metal, by about 0.1 eV for each Cu atom in our test against measurement. So it makes Cu₂O unstable against CuO and Cu, though the real one is stable.", "r²SCAN puts Cu's and Ag's filled d levels too high, so such a compound's gap is typically 0.8 to 1.5 eV too narrow, and can close."], "caution": "Some of these results are doubtful; see the notes after them.", "values": {"host_band_gap_eV": 2.34, "stable_charges": [1, 0, -1], "transition_levels": [{"charges": "+1/0", "above_valence_band_eV": 1.44, "below_conduction_band_eV": 0.9}, {"charges": "0/-1", "above_valence_band_eV": 1.61, "below_conduction_band_eV": 0.73}], "formation_energy_with_fermi_level_at_valence_band_top_eV": {"+1": 0.1, "0": 1.53, "-1": 3.14}, "formation_energy_with_fermi_level_in_mid_gap_eV": 1.26, "growth_for_these_energies": {"favours_the_defect": "most", "chemical_potentials_from_elements_at_0_K_eV": {"H": -0.8}, "in_equilibrium_with": ["the phases into which the crystal would decompose, in its place", "elemental Cu", "solid WO₃ from the Materials Project", "solid H₂O from the Materials Project"]}, "unpaired_electrons": {"+1": 0, "0": 1, "-1": 0}, "capture_of_a_carrier": {"charge_before": 0, "captures": "hole", "zero_phonon_line_eV": 1.44, "relaxation_energy_eV": 0.36, "mean_phonon_energy_meV": 78, "huang_rhys_factor": null, "classical_barrier_to_nonradiative_capture_eV": 0.82, "emission_peak_if_radiative_eV": 1.08, "emission_width_at_300_K_eV": 0.41}}, "structure": {"cell": {"a": 5.861, "b": 7.89, "c": 8.142, "alpha": 110.19, "beta": 95.1, "gamma": 93}, "sites": [["Cu", "1a", 0, 0, 0], ["Cu", "1b", 0, 0, 0.5], ["Cu", "2i", 0.1283, 0.3617, 0.0481], ["Cu", "2i", 0.143, 0.2423, 0.3368], ["Cu", "2i", 0.2193, 0.7041, 0.4013], ["W", "2i", 0.3475, 0.638, 0.7747], ["W", "2i", 0.4913, 0.072, 0.8201], ["O", "2i", 0.1341, 0.6645, 0.6025], ["O", "2i", 0.1389, 0.5415, 0.8754], ["O", "2i", 0.2493, 0.0652, 0.6696], ["O", "2i", 0.2801, 0.8215, 0.2472], ["O", "2i", 0.2921, 0.9226, 0.9488], ["O", "2i", 0.4196, 0.2871, 0.0086], ["O", "2i", 0.4342, 0.1735, 0.2867], ["O", "2i", 0.489, 0.4536, 0.658]], "relaxed_in": "r²SCAN", "starting_structure": "a calculated one from the Materials Project"}, "ground_state": {"method": "r²SCAN", "program": "our DFT code", "energy_above_hull_meV_per_atom": 54, "magnetic_order": "none"}, "notes_on_the_results": {"notes": ["Aligned by the mean electrostatic potential, HSE06's valence-band top lies 0.76 eV below r²SCAN's, and its conduction-band bottom 0.28 eV above r²SCAN's, whose gap is 1.29 eV with the supercell's settings. These values leave out spin–orbit coupling, which narrows the ground state's gap by 0.05 eV. Unless it is said below, a deep level stays put while those edges move, so its depth changes by that edge's shift.", "At a charge of +1, it has 1 O at 1.01 Å. At a charge of 0, with one unpaired electron and 76% of the atoms' spin on one W, it has 1 O at 0.99 Å. At a charge of −1, it has 2 Cu at 1.63 to 1.66 Å.", "These energies put the crystal 54 meV per atom above its competing phases of other formulas, so it is taken as level with them, which narrows the chemical potentials' range or fixes them. From H₂ gas at 1000 K and 1 bar, whatever else that would form, H⁺ costs 0.01 eV with the Fermi level at the valence-band top.", "At a charge of 0 the defect can capture a hole from the valence-band top, which frees 1.44 eV. The atoms then move, by 2.3 amu^½ Å in mass-weighted distance, and give 0.36 eV to phonons, so the emission peaks at 1.08 eV. Of that relaxation, 0.11 eV is the correction for the cell's size, mostly for the ions' polarisation beyond it. The motion and its forces are only those within the cell. By the forces that set off that motion, the phonons' mean energy is 78 meV, and so the Huang–Rhys factor is 4.6. That makes the band 0.39 eV wide at half its height in the cold, and 0.41 eV at 300 K. The two states' parabolas cross 0.82 eV up, which is the classical barrier to capture without light. Any error in HSE06's gap passes into these energies. Stiff modes rule the phonons' mean energy, and far softer ones the atoms' motion, so that Huang–Rhys factor can't be trusted. In our tests in GaN, this method's emission peaks were 0.15 to 0.9 eV too low.", "H₂ and O₂ are taken as no richer than at 1000 K and 1 bar, and all else is at 0 K. Steam and hydrogen's other gaseous compounds are counted only as solids at 0 K, so in a crystal that hydrogen reduces easily the true formation energy is higher. No growth is in equilibrium with so unstable a crystal. Its own atoms' chemical potentials are on average 0.05 eV higher than those that are used, and one element's may be several times that, which would shift the formation energies, but not the levels.", "The charge 0 is stable by only 0.08 eV, which is within this method's error, so it may not be stable at all. Only its likeliest places were calculated, so a lower one may have been missed. Only the nearest neighbours are listed, so longer bonds may be left out.", "The remaining notes are on the crystal's structure and ground state.", "Learned potentials relaxed some other structures of this formula and put them higher, and DFT didn't calculate them, so one may still be lower."]}, "run_times": {"this_property": ["Our DFT code, r²SCAN single point (28 atoms, 36 k-points): 11 s on 16 vCPUs (AMD EPYC).", "Our DFT code, HSE06 single point with band energies (28 atoms, 48 k-points, bands at 4 k-points): 4.4 min on 32 vCPUs (AMD EPYC).", "Our DFT code, r²SCAN single point with band energies (28 atoms, 60 k-points, bands at 4 k-points): 11 s on 16 vCPUs (AMD EPYC).", "Our DFT code, r²SCAN DFPT Γ-point phonons, permittivity and Born charges with their ground state (28 atoms, 72 k-points, further k-points of its own for the field's response): 3.0 min on 16 vCPUs (AMD EPYC).", "pydefect, finite-size charge corrections, 14 runs: 2 to 3 s each on 4 vCPUs, summing to 32 s.", "Its runs, timed or not, include those on the perfect crystal, and any on an element, but not those behind its hull of competing phases."]}}